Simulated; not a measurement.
{"formula": "BaPd2BiAs", "space_group": "P2_1/m", "property": "orbital make-up of the electronic states", "method": {"name": "r²SCAN, with Löwdin's projections of the states", "program": "our DFT code", "known_error": "In our tests on 61 crystals, our DFT code and VASP agreed within 0.05 eV on a centre and 1 point on a share nine times in ten, but another choice of orbitals often changes a share by 10 to 60% of itself, and typically moves a centre by 0.1 eV, or by 0.3 for an early metal's d and 0.7 for a metal's p."}, "notes": ["Our DFT code projects the states on free atoms' orbitals, made orthogonal by Löwdin's method, and our own script averages over energy, so counts and shares are approximate.", "A shell's centre is the mean energy of the middle 80% of its filled states, over all its element's atoms, and its marks are the means around their 10% and 90% points. Its count includes its share of the bonds, so a formally empty shell has one too.", "Energies are from the Fermi level, and states are counted down to −12 eV, or −17 for Ba 5p, Bi 6s, Bi 6p, As 4s and As 4p. A shell may have gaps between its marks, so its centre is a mean and needn't be a level. Weight in a distant band can pull a mark far out, and the centre too.", "Densities of states are of both spins, and are converged to about 5%, except beside narrow peaks and in dips. Those at the Fermi level are averaged over about 0.1 eV, so beside a steep edge they take in its tail.", "The rest of the states lies in shells that aren't named, such as most elements' outer s, or in no orbital, as between the atoms. Most metals' empty p shells aren't projected on, so their neighbours' counts and shares take in part of that weight.", "The empty d shell of Ba is projected on for the shares, and not for the counts.", "The d shell of Ba is wide enough to take in part of the neighbours' states, so its weight at the Fermi level can be too high.", "These states are calculated without spin–orbit coupling, which would split Ba 5p and Bi 6p."], "structure": {"cell": {"a": 4.813, "b": 4.734, "c": 10.513, "beta": 91.63}, "sites": [["Ba", "2e", 0.2397, 0.25, 0.2667], ["Pd", "2e", 0.2522, 0.25, 0.593], ["Pd", "2e", 0.7994, 0.25, 0.0004], ["Bi", "2e", 0.2836, 0.25, 0.8696], ["As", "2e", 0.7483, 0.25, 0.5019]], "relaxed_in": "r²SCAN", "starting_structure": "a calculated one, made by putting other elements into a structure from the Materials Project or the Crystallography Open Database and relaxing it with the learned potential PET-OMat"}, "values": {"filled_shells": {"Ba 5p": {"electrons_per_atom": 6.0, "centre_eV": -13.49, "lower_mark_eV": -13.7, "upper_mark_eV": -12.4}, "Pd 4d": {"electrons_per_atom": 9.3, "centre_eV": -3.06, "lower_mark_eV": -4.5, "upper_mark_eV": -1.6}, "Bi 6s": {"electrons_per_atom": 1.8, "centre_eV": -11.18, "lower_mark_eV": -11.8, "upper_mark_eV": -6.9}, "Bi 6p": {"electrons_per_atom": 3.7, "centre_eV": -2.81, "lower_mark_eV": -4.6, "upper_mark_eV": -0.4}, "As 4s": {"electrons_per_atom": 1.8, "centre_eV": -10.87, "lower_mark_eV": -12.4, "upper_mark_eV": -5.5}, "As 4p": {"electrons_per_atom": 3.8, "centre_eV": -3.09, "lower_mark_eV": -5.5, "upper_mark_eV": -0.7}}, "states_at_the_fermi_level_per_eV_per_atom": 0.5, "mean_states_per_eV_per_atom_in_ranges_from_the_fermi_level": {"−1.5 to 0 eV": 0.6, "−0.3 to 0 eV": 0.49, "0 to 0.3 eV": 0.5, "0 to 1.5 eV": 0.38}, "shares_at_the_fermi_level_percent": {"Bi 6p": 28, "Pd 4d": 28, "As 4p": 18, "Ba 5d": 17, "As 4s": 2, "Bi 6s": 1, "the rest": 6}, "states_at_the_fermi_level_per_eV_per_atom_of_its_element": {"Ba 5d": 0.42, "Pd 4d": 0.35, "Bi 6s": 0.02, "Bi 6p": 0.7, "As 4s": 0.06, "As 4p": 0.46}}, "ground_state": {"method": "r²SCAN", "program": "our DFT code", "energy_above_hull_meV_per_atom": 8, "magnetic_order": "none"}, "notes_on_the_results": {"notes": ["Within 1.5 eV of the Fermi level the density of states, per eV and atom and averaged over about 0.1 eV, is highest (0.80) at −1.30 eV. Within 1.5 eV of the Fermi level it is lowest (0.25) at the upper end of that range."]}, "run_times": {"this_property": ["Our DFT code, r²SCAN single point with density of states, 2 runs (10 atoms, 256 k-points, 1,372-point k-mesh for the density of states): 36 to 45 s each on 16 vCPUs (AMD EPYC).", "Of these, the runs added for the analysis of the shells (methods run: r²SCAN) used 12 vCPU-minutes.", "Of these, the runs added for the analysis of the Fermi level (methods run: r²SCAN) used 9.6 vCPU-minutes.", "A calculation may also rest on runs that weren't added for it."]}}